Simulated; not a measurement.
{"formula": "AgInO2", "space_group": "R-3m", "property": "the gap in a hybrid made for molecules, with unscreened exchange at long range", "method": {"name": "a long-range corrected hybrid, starting from the crystal as relaxed in r²SCAN", "program": "dft", "settings": {"hybrid": "CAM-B3LYP"}, "run_in": "CAM-B3LYP", "as_run": ["The DFT code calculated the crystal as relaxed in r²SCAN, with no atom moved, in CAM-B3LYP, which has 19% exact exchange at short range and 65% at long range, with parameters fitted to molecules."], "in_general": "CAM-B3LYP (Yanai et al., 2004) and LC-ωPBE (Vydrov and Scuseria, 2006) lack a crystal's screening. Spin–orbit coupling and zero-point motion are left out. Allowing for those, in our tests CAM-B3LYP's gaps were 1 to 3 eV too wide in semiconductors and main-group oxides, and LC-ωPBE's 4 to 5, reaching 5 and 7 with partly filled d shells. CAM-B3LYP was within about 1 eV in alkali halides and alkaline-earth fluorides. The DFT code gives the levels and the moments. Our own scripts find the band edges, taking levels between the k-mesh's points from a like hybrid of shorter range."}, "notes": ["The DFT code calculated the crystal as relaxed in r²SCAN, with no atom moved, in CAM-B3LYP, which has 19% exact exchange at short range and 65% at long range, with parameters fitted to molecules."], "structure": {"cell": {"a": 3.284, "c": 18.951}, "sites": [["Ag", "3a", 0, 0, 0], ["In", "3b", 0, 0, 0.5], ["O", "6c", 0, 0, 0.11]], "relaxed_in": "r²SCAN", "starting_structure": "a measured one from the Crystallography Open Database"}, "values": {"band_gap_by_CAM-B3LYP_in_eV": 4.66}, "notes_on_the_results": {"notes": ["Band gap (CAM-B3LYP): 4.66 eV, indirect, from the zone-boundary point k = (0, 0.5, 1) to Γ. The least direct gap is 5.62 eV, at Γ. r²SCAN's own gap is 0.73 eV, from a point near k = (0.16, 0.42, 1) to Γ, and its least direct gap is 1.51 eV. Here k is in the reciprocal axes of the conventional cell."]}, "run_times": {"this_calculation": ["CAM-B3LYP single point (4 atoms, 256 k-points): 10 s on 16 vCPUs (AMD EPYC).", "The DFT code, double-range-separated hybrid single point with band energies (4 atoms, 256 k-points, bands at 3 k-points): 17 s on 16 vCPUs (AMD EPYC).", "Together these used 7.2 vCPU-minutes."]}}